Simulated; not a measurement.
{"formula": "Sc4TiAu5", "space_group": "P4/mmm", "property": "plasma frequency and Fermi velocity", "method": {"name": "r²SCAN", "program": "The DFT code and BoltzTraP2 26.3.1", "known_error": "In our tests on 28 metals, its plasma frequencies missed the measured ones by 13% in the median and were mostly too high, most of all in the magnets Fe and FeSn, at 1.7 and 2.6 times the measured."}, "notes": ["BoltzTraP2 interpolated the bands from 720 irreducible k-points. The sums over the Fermi surface are at 300 K, without spin–orbit coupling. The plasma frequency is Drude's, unscreened. All electrons are taken to have one mean free path λ, which isn't calculated. Correlations that make electrons heavier are left out.", "These are the figures of the magnetic order that is given, and can change much with that order.", "The remaining notes are on the crystal's structure and ground state.", "r²SCAN can give a metal moments that are too large, or that the real one lacks, and can choose the wrong order."], "caution": "The crystal's structure or ground state is in some doubt; see the notes after the results.", "values": {"plasma_frequency_eV": 5.21, "rms_fermi_velocity_1e5_m_per_s": 5.71, "resistivity_times_mean_free_path_1e-16_ohm_m2": 10.9, "lowest_plasma_frequency_eV": 5.0, "highest_plasma_frequency_eV": 5.31, "resistivity_times_mean_free_path_along_best_axis_1e-16_ohm_m2": 10.4, "resistivity_times_mean_free_path_along_worst_axis_1e-16_ohm_m2": 12.2, "spin_polarisation_of_current_percent": -20}, "structure": {"cell": {"a": 3.379, "c": 16.598}, "sites": [["Sc", "2g", 0, 0, 0.1932], ["Sc", "2g", 0, 0, 0.3979], ["Ti", "1a", 0, 0, 0], ["Au", "1d", 0.5, 0.5, 0.5], ["Au", "2h", 0.5, 0.5, 0.0946], ["Au", "2h", 0.5, 0.5, 0.2964]], "relaxed_in": "r²SCAN", "starting_structure": "a calculated one from the Alexandria database"}, "ground_state": {"method": "r²SCAN", "program": "dft", "energy_above_hull_meV_per_atom": 42, "magnetic_order": "ferromagnetic", "kind_of_order_is_decided_in_this_method": false}, "notes_on_the_results": {"notes": ["The plasma frequency is 5.31 eV in the ab plane and 5.00 along c, with a root mean square of 5.21.", "The resistivity times λ is 10.4 × 10⁻¹⁶ Ω m² in the ab plane and 12.2 along c, with a harmonic mean of 10.9.", "The mean plasma frequency is 3.28 eV for the majority spin and 4.04 eV for the minority spin, which add in squares. In these sums the two spins have 0.32 and 0.29 states per eV and atom, with root-mean-square velocities of 4.98 and 6.41 × 10⁵ m/s. With one relaxation time, the current's spin polarisation is 20%, in favour of the minority spin.", "The remaining notes are on the crystal's structure and ground state.", "The magnetic order is undecided, since the lowest states are too close to rank with confidence."]}, "run_times": {"this_property": ["r²SCAN single point with band energies, 8 runs (10 atoms, 484 k-points, spin-polarised): from 14 s (bands at 56 k-points) to 47 s (bands at 320 k-points) on 16 vCPUs (AMD EPYC), summing to 4.0 min.", "BoltzTraP2, band interpolation and Boltzmann transport, 4 runs (10 atoms, 18 bands): from 14 s (128 irreducible k-points) to 22 s (720 irreducible k-points) on 4 vCPUs (Intel Xeon), summing to 73 s.", "Together these used 69 vCPU-minutes."]}}